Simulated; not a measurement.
{"formula": "SrCu3Se3", "space_group": "R-3", "property": "orbital make-up of the electronic states", "method": {"name": "r²SCAN, with Löwdin's projections of the states", "program": "our DFT code", "known_error": "In our tests on 61 crystals, our DFT code and VASP agreed within 0.05 eV on a centre and 1 point on a share nine times in ten, but another choice of orbitals often changes a share by 10 to 60% of itself, and typically moves a centre by 0.1 eV, or by 0.3 for an early metal's d and 0.7 for a metal's p."}, "notes": ["Our DFT code projects the states on free atoms' orbitals, made orthogonal by Löwdin's method, and our own script averages over energy, so counts and shares are approximate.", "A shell's centre is the mean energy of the middle 80% of its filled states, over all its element's atoms, and its marks are the means around their 10% and 90% points. Its count includes its share of the bonds, so a formally empty shell has one too.", "Energies are from the Fermi level, and states are counted down to −12 eV, or −17 for Se 4p. A shell may have gaps between its marks, so its centre is a mean and needn't be a level. Weight in a distant band can pull a mark far out, and the centre too.", "Densities of states are of both spins, and are converged to about 5%, except beside narrow peaks and in dips. Those at the Fermi level are averaged over about 0.1 eV, so beside a steep edge they take in its tail.", "The rest of the states lies in shells that aren't named, such as most elements' outer s, or in no orbital, as between the atoms. Most metals' empty p shells aren't projected on, so their neighbours' counts and shares take in part of that weight.", "The empty d shell of Sr is projected on for the shares, and not for the counts.", "The d shell of Sr is wide enough to take in part of the neighbours' states, so its weight at the Fermi level can be too high.", "These states are calculated without spin–orbit coupling, which would split Se 4p."], "structure": {"cell": {"a": 6.973, "c": 21.604}, "sites": [["Sr", "6c", 0, 0, 0.1665], ["Cu", "18f", 0.0017, 0.3425, 0.6264], ["Se", "18f", 0.0009, 0.3271, 0.4083]], "relaxed_in": "r²SCAN", "starting_structure": "a calculated one from the Alexandria database"}, "values": {"filled_shells": {"Cu 3d": {"electrons_per_atom": 9.7, "centre_eV": -2.11, "lower_mark_eV": -3.7, "upper_mark_eV": -0.8}, "Se 4p": {"electrons_per_atom": 5.0, "centre_eV": -3.31, "lower_mark_eV": -5.1, "upper_mark_eV": -0.5}}, "states_at_the_fermi_level_per_eV_per_atom": 0.57, "mean_states_per_eV_per_atom_in_ranges_from_the_fermi_level": {"−1.5 to 0 eV": 0.99, "−0.3 to 0 eV": 0.9, "0 to 0.3 eV": 0.39, "0 to 1.5 eV": 0.096}, "shares_at_the_fermi_level_percent": {"Se 4p": 50, "Cu 3d": 43, "Sr 4d": 3, "the rest": 3}, "states_at_the_fermi_level_per_eV_per_atom_of_its_element": {"Sr 4d": 0.13, "Cu 3d": 0.57, "Se 4p": 0.66}}, "ground_state": {"method": "r²SCAN", "program": "our DFT code", "energy_above_hull_meV_per_atom": 54, "magnetic_order": "none"}, "notes_on_the_results": {"notes": ["Within 1.5 eV of the Fermi level the density of states, per eV and atom and averaged over about 0.1 eV, is highest (1.49) at the lower end of that range. Within 1.5 eV of the Fermi level it is lowest (0.000) at +1.25 eV."]}, "run_times": {"this_property": ["Our DFT code, r²SCAN single point with density of states, 2 runs (14 atoms, 6×6×6 k-mesh, 12×12×12 k-mesh for the density of states): 45 to 46 s each on 16 vCPUs (AMD EPYC).", "Of these, the runs added for the analysis of the shells (methods run: r²SCAN) used 12 vCPU-minutes.", "Of these, the runs added for the analysis of the Fermi level (methods run: r²SCAN) used 12 vCPU-minutes.", "A calculation may also rest on runs that weren't added for it."]}}